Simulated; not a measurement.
{"material": "amorphous Ta₅₅Al₃₄Ba₁₁ oxide", "family": "optical oxide films and glasses", "design": {"base": "Ta", "second": "Ba", "second_percent": 11, "third": "Al", "third_percent": 34, "fourth": null, "fourth_percent": 0}, "nominal_atomic_percent": {"Al": 11.35, "Ba": 3.67, "O": 66.61, "Ta": 18.36}, "method": "One cell of this glass, which learned potentials quenched from the melt and DFT then relaxed. One cell's values scatter about the glass's. Springs kept the hot anions from pairing. So fast a quench leaves more disorder than a real glass has, and the composition may really crystallise or unmix. VASP then calculated the cells in r²SCAN+rVV10 at one k-point, without spin. A cell counts as relaxed if no force is over 0.15 eV/Å. A learned potential proposes how the ions follow a strain or a field, and directions in which it slides are pinned. That can leave one cell's modulus a fifth too high. The moduli are Voigt's averages, an upper bound. Neighbours are counted within 1.32 times the cation's usual distance to its three nearest anions, and their means are over the cations. The mean bond length averages each kind of bond's median. The formation energy is from the elements' crystals and molecules, whose runs had their own cutoff and k-meshes, with no correction. The electrons' responses are plain r²SCAN's. The spectrum is of independent electrons on a finer mesh, with the empty bands raised by HSE06's shift. Tauc's line is fitted where α is 30,000 to 200,000 per cm, and no gap is given where it ends well below the cells' lowest transitions. The index is at 633 nm, from ε∞ in a finite field, with that spectrum's dispersion.", "check_against_measurements": {"summary": "Against measurements on dense films and bulk glasses of oxides and oxynitrides, this method's mean error, and its root-mean-square error in a change, were: density 1% low and 5% (45 cases); Young's modulus 18% low and 21% (29 cases); index 1% high and 3% (34 cases); dielectric constant κ 3% low and 37% (76 cases); Tauc gap 13% low and 23% (31 cases, and 1 with no value). Over amorphous materials of all sorts, they were 1% high and 2% for 50 bond lengths, and 1% high and 13% for 53 coordination numbers. No formation energy or thermal conductivity was compared.", "properties": {"density": {"bar": "met", "least_change_taken_as_resolved": "12%"}, "Young's modulus": {"bar": "missed, with an error in a change of 21% (23% among films), against a bar of 11% and 64% for predicting no change", "least_change_taken_as_resolved": "26%"}, "refractive index": {"bar": "missed, with an error in a change of 4.1% among films, against a bar of 3.5% and 19% for predicting no change", "least_change_taken_as_resolved": "7%"}, "dielectric constant κ": {"bar": "missed, with an error in a change of 37% (45% among films), against a bar of 15% and 90% for predicting no change", "least_change_taken_as_resolved": "57%"}, "Tauc gap": {"bar": "missed, with an error in a change of 23%, against a bar of 9% and 39% for predicting no change", "least_change_taken_as_resolved": "26%"}, "mean bond length": {"bar": "missed, with an error in a change of 2.7% among films, against a bar of 2% and 22% for predicting no change", "least_change_taken_as_resolved": "4%"}, "mean coordination number": {"bar": "missed, with an error in a change of 13% (15% among films), against a bar of 10% and 69% for predicting no change", "least_change_taken_as_resolved": "17%"}}}, "atoms_in_the_cell": {"Al": 12, "Ba": 3, "O": 66, "Ta": 18}, "density_g_per_cm3": 6.145, "youngs_modulus_gpa": 88.12, "mean_coordination": 5.364, "mean_bond_length_angstrom": 2.027, "formation_energy_ev_per_atom": -3.133, "static_dielectric_constant": 12.209, "refractive_index": 1.905, "tauc_gap_ev": 4.872, "bulk_modulus_gpa": 74.173, "shear_modulus_gpa": 33.84, "electronic_dielectric_constant": 3.514, "hse06_gap_between_levels_at_gamma_ev": 4.992, "failures": [], "structure_from_the_learned_potential": {"cubic_cell_side_angstrom": 11.099, "positions_angstrom": {"Al": [[6.162, 8.928, 5.103], [8.928, 7.505, 5.77], [7.252, 10.119, 2.426], [8.693, 0.2, 10.268], [10.095, 2.832, 8.958], [3.751, 3.695, 8.611], [2.112, 4.767, 3.16], [5.321, 0.562, 3.295], [9.292, 9.103, 8.525], [9.054, 2.707, 0.889], [5.836, 0.207, 0.296], [10.668, 5.466, 5.517]], "Ba": [[4.589, 7.175, 8.031], [1.521, 2.885, 6.408], [1.414, 9.65, 6.554]], "O": [[2.188, 10.366, 9.384], [1.014, 5.448, 4.417], [0.47, 10.192, 0.356], [2.067, 1.715, 0.056], [0.429, 0.913, 2.67], [8.914, 5.742, 6.127], [0.195, 5.36, 10.466], [6.541, 9.355, 0.968], [3.725, 8.941, 2.599], [0.349, 9.157, 2.875], [10.47, 11.023, 6.148], [11.011, 9.319, 8.671], [6.885, 1.216, 7.381], [9.405, 1.145, 8.972], [5.402, 1.677, 4.608], [7.068, 3.789, 5.771], [4.857, 1.641, 10.897], [1.705, 7.307, 8.887], [3.708, 0.652, 2.653], [10.038, 3.982, 4.69], [10.472, 2.766, 10.851], [2.313, 3.074, 3.849], [6.948, 0.146, 10.04], [8.324, 1.626, 5.19], [3.014, 2.043, 8.686], [0.691, 3.435, 8.902], [8.78, 9.453, 10.23], [5.483, 7.491, 10.682], [6.646, 5.837, 7.872], [9.066, 7.705, 7.53], [6.669, 8.755, 8.904], [8.365, 10.342, 7.667], [1.439, 4.076, 1.634], [2.878, 5.016, 7.745], [4.661, 11.02, 8.717], [8.55, 6.677, 9.851], [7.116, 4.678, 3.419], [6.084, 10.101, 3.776], [2.174, 7.963, 4.684], [4.93, 7.647, 5.039], [10.914, 7.763, 10.994], [9.348, 0.701, 0.726], [8.939, 9.978, 2.591], [9.154, 4.539, 0.933], [5.66, 9.74, 6.565], [7.732, 8.326, 4.957], [7.51, 2.621, 11.079], [8.26, 7.321, 1.086], [8.898, 4.139, 8.764], [6.347, 5.129, 0.689], [0.223, 5.431, 7.191], [4.327, 10.337, 0.161], [4.905, 3.458, 1.784], [8.724, 2.54, 2.624], [3.909, 5.297, 3.586], [2.124, 6.61, 2.505], [10.158, 2.489, 7.122], [2.752, 8.195, 0.02], [2.122, 0.608, 5.074], [10.541, 7.327, 5.053], [4.498, 3.143, 6.992], [6.447, 0.592, 1.921], [2.632, 4.394, 10.093], [5.253, 3.966, 9.465], [10.534, 6.504, 2.257], [5.077, 6.984, 2.135]], "Ta": [[8.403, 5.765, 8.044], [1.04, 8.808, 10.146], [8.402, 3.325, 4.252], [7.351, 8.057, 10.716], [3.679, 7.358, 3.667], [9.789, 6.184, 0.521], [5.611, 5.089, 2.429], [10.548, 10.63, 1.841], [9.159, 0.938, 6.83], [3.253, 0.705, 9.935], [0.599, 7.382, 3.441], [4.356, 8.522, 0.815], [5.97, 2.416, 6.211], [6.346, 10.494, 8.148], [1.211, 3.423, 11.021], [1.276, 5.439, 8.757], [5.837, 3.374, 0.005], [2.158, 1.293, 3.414]]}}, "structure_relaxed_by_dft": {"cubic_cell_side_angstrom": 11.091, "positions_angstrom": {"Al": [[6.137, 8.932, 5.093], [8.906, 7.487, 5.761], [7.234, 10.109, 2.416], [8.687, 0.182, 10.262], [10.1, 2.812, 8.96], [3.742, 3.683, 8.601], [2.119, 4.775, 3.179], [5.305, 0.568, 3.277], [9.292, 9.081, 8.511], [9.049, 2.688, 0.893], [5.826, 0.216, 0.284], [10.668, 5.465, 5.527]], "Ba": [[4.585, 7.148, 7.999], [1.518, 2.865, 6.4], [1.484, 9.695, 6.573]], "O": [[2.186, 10.357, 9.392], [1.032, 5.466, 4.447], [0.434, 10.195, 0.334], [2.079, 1.711, 0.086], [0.409, 0.932, 2.669], [8.892, 5.72, 6.094], [0.213, 5.346, 10.484], [6.523, 9.337, 0.956], [3.741, 8.95, 2.597], [0.343, 9.154, 2.847], [10.485, 11.003, 6.144], [11.008, 9.299, 8.644], [6.903, 1.221, 7.386], [9.417, 1.12, 8.972], [5.406, 1.661, 4.602], [7.055, 3.802, 5.754], [4.852, 1.649, 10.879], [1.717, 7.306, 8.888], [3.705, 0.665, 2.619], [10.081, 3.954, 4.717], [10.473, 2.743, 10.848], [2.322, 3.094, 3.868], [6.945, 0.136, 10.029], [8.319, 1.635, 5.203], [2.988, 2.043, 8.673], [0.697, 3.43, 8.91], [8.774, 9.434, 10.211], [5.463, 7.47, 10.661], [6.644, 5.815, 7.865], [9.049, 7.681, 7.521], [6.653, 8.749, 8.892], [8.361, 10.319, 7.659], [1.448, 4.068, 1.66], [2.867, 5.002, 7.738], [4.651, 11.045, 8.7], [8.534, 6.665, 9.841], [7.143, 4.69, 3.406], [6.059, 10.093, 3.761], [2.159, 8.004, 4.668], [4.908, 7.65, 5.054], [10.896, 7.742, 10.98], [9.306, 0.705, 0.73], [8.918, 9.979, 2.601], [9.137, 4.52, 0.916], [5.65, 9.759, 6.546], [7.696, 8.296, 4.954], [7.517, 2.608, 11.058], [8.258, 7.321, 1.09], [8.9, 4.115, 8.762], [6.351, 5.135, 0.675], [0.189, 5.441, 7.216], [4.322, 10.336, 0.14], [4.924, 3.453, 1.784], [8.742, 2.556, 2.635], [3.92, 5.298, 3.591], [2.124, 6.601, 2.518], [10.159, 2.481, 7.13], [2.728, 8.203, 0.039], [2.136, 0.621, 5.039], [10.519, 7.316, 5.051], [4.498, 3.126, 6.991], [6.437, 0.588, 1.906], [2.635, 4.384, 10.093], [5.24, 3.971, 9.451], [10.534, 6.474, 2.273], [5.06, 6.984, 2.123]], "Ta": [[8.407, 5.74, 8.032], [1.034, 8.809, 10.137], [8.419, 3.344, 4.264], [7.333, 8.037, 10.693], [3.672, 7.362, 3.66], [9.778, 6.179, 0.547], [5.62, 5.094, 2.432], [10.527, 10.628, 1.848], [9.164, 0.923, 6.835], [3.249, 0.717, 9.943], [0.597, 7.39, 3.46], [4.357, 8.521, 0.806], [5.974, 2.409, 6.202], [6.338, 10.498, 8.14], [1.208, 3.426, 11.03], [1.273, 5.437, 8.768], [5.85, 3.384, 11.09], [2.156, 1.324, 3.379]]}}, "run_times": ["melt and quench on the learned potential PET-MAD-S 1.6 (with VASP's single points, to correct its pressure), 6 runs (99 to 102 atoms): 6,246 to 14,477 s each on 4 vCPUs (AMD EPYC).", "r²SCAN+rVV10 relaxation in VASP, 6 runs (99 to 102 atoms): 476 to 2,094 s each on 16 vCPUs (AMD EPYC, Intel Xeon).", "r²SCAN response to a field in VASP, 4 runs (99 to 102 atoms): 2,259 to 3,225 s each on 16 vCPUs (AMD EPYC).", "r²SCAN+rVV10 force constants in VASP, 4 runs (99 to 102 atoms): 674 to 1,006 s each on 16 vCPUs (AMD EPYC, Intel Xeon).", "r²SCAN+rVV10 elastic constants in VASP, 6 runs (99 to 102 atoms): 828 to 1,656 s each on 16 vCPUs (AMD EPYC, Intel Xeon).", "HSE06 levels in VASP, 4 runs (99 to 102 atoms): 289 to 474 s each on 16 vCPUs (AMD EPYC, Intel Xeon).", "r²SCAN optical spectrum in VASP, 4 runs (99 to 102 atoms): 721 to 909 s each on 16 vCPUs (AMD EPYC, Intel Xeon)."]}